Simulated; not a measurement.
{"formula": "YNiF6", "space_group": "P-1", "property": "band gap and magnetic moments under pressure", "method": {"name": "r²SCAN+U (U = 2.4 eV on Ni), from cells of slightly less and more volume with the shape and atoms relaxed, at 0 K", "program": "dft", "known_error": "In our tests of r²SCAN on nine mostly stiff crystals without moments, the gap's dE/d ln V was on average 1.0 eV from the measured one and its dE/dP 7 meV per GPa, though a soft crystal's error per GPa can be many times that, and those tests say nothing of a magnet's slopes."}, "notes": ["The remaining notes are on the crystal's structure and ground state.", "In our tests on five chlorides and bromides, the gap in r²SCAN with a U was up to 1.5 eV too narrow. We have tested no fluoride, whose gap may be several eV too narrow.", "r²SCAN+U can choose the wrong magnetic order, or give one to a crystal that really has none.", "With a U, an order of the d orbitals can distort a crystal far more than it really does."], "caution": "Some of these results are doubtful; see the notes after them.", "values": {"gap_slope_with_pressure_meV_per_GPa": null, "gap_slope_with_log_volume_eV": null, "least_direct_gap_slope_with_log_volume_eV": null, "log_moment_slope_with_log_volume": null, "hydrostatic_bulk_modulus_GPa": null}, "structure": {"cell": {"a": 5.025, "b": 5.156, "c": 5.437, "alpha": 64.11, "beta": 65.35, "gamma": 62.34}, "sites": [["Y", "1a", 0, 0, 0], ["Ni", "1h", 0.5, 0.5, 0.5], ["F", "2i", 0.1335, 0.7272, 0.7323], ["F", "2i", 0.2779, 0.58, 0.2751], ["F", "2i", 0.4046, 0.1395, 0.7367]], "relaxed_in": "r²SCAN+U (U = 2.4 eV on Ni)", "starting_structure": "a calculated one from the Alexandria database"}, "ground_state": {"method": "r²SCAN+U", "program": "dft", "energy_above_hull_meV_per_atom": 74, "band_gap_eV": 1.12, "magnetic_order": "ferromagnetic", "kind_of_order_is_decided_in_this_method": false}, "notes_on_the_results": {"notes": ["Under pressure the cell has a strain that costs next to nothing, so no slope is given.", "Its elastic constants didn't settle whether the structure is mechanically stable, and these results are for it with its symmetry kept.", "The remaining notes are on the crystal's structure and ground state.", "The crystal's relaxation began in space group Fm-3m with 8 atoms in the primitive cell, and didn't keep that symmetry.", "The magnetic order is undecided, since the lowest states are too close to rank with confidence.", "The gap depends on the order: in r²SCAN+U and on the same k-points, another state, with opposed spins and no net moment, has a gap that is 0.24 eV wider."]}, "run_times": {"this_property": ["r²SCAN+U relaxation in a fixed cell, 7 runs (16 atoms, 210 k-points, spin-polarised): from 43 s to 3.2 min (both of those: 5 steps) on 16 vCPUs, summing to 9.1 min."]}}